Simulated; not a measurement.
{"formula": "Cu3SbS4", "space_group": "I-42m", "property": "Seebeck coefficient against doping and temperature", "of": {"carriers": "electrons"}, "method": {"name": "Boltzmann equation at a constant relaxation time, on r²SCAN's bands with spin–orbit coupling", "program": "The DFT code and BoltzTraP2 26.3.1", "known_error": "In our tests on six undoped semimetals at 300 K, it had the wrong sign in four, and missed the measured coefficients by 9 to 177 μV/K. In later tests with the DFT code on ScAs and WSi₂, whose bands overlap by over 1 eV, it had the right signs, and missed their small coefficients by up to 7 μV/K. Our only test on a doped crystal whose bands overlap by over 0.1 eV in r²SCAN was Cu₃SbSe₄, which is really a semiconductor, and there it missed measured coefficients by up to 340 μV/K."}, "notes": ["BoltzTraP2 interpolated the bands from 610 k-points that symmetry leaves distinct, and misses further points near the edges by about 1 meV.", "Each mass is that of one parabolic band with as many electrons and the same conductivity or Seebeck coefficient. Those are of the electrons alone, and count the undoped crystal's own among them.", "The values without an axis are for grains of all orientations side by side.", "While one sign of carrier conducts, the coefficient depends on how the relaxation time changes with energy, and not on its length. The second set of values has scattering in proportion to the density of states, which in doped crystals missed measurements by more, nearly always falling short, and sometimes had the wrong sign. Among undoped semimetals it had the measured sign in CoSi, NbP, NbAs, TaAs and ScAs, but on r²SCAN's bands not in Fe₂VAl.", "Doping only moves the Fermi level in the static crystal's bands, which is crude at 10²¹ per cm³. Phonon drag and polarons are left out, and whether the crystal can be so doped or so heated isn't calculated.", "The remaining notes are on the crystal's structure and ground state.", "r²SCAN puts Cu's and Ag's filled d levels too high, so such a compound's gap is typically 0.6 to 1.1 eV too narrow, and can close."], "caution": "Some of these results are doubtful; see the notes after them.", "values": {"net_doping_per_cm3": [1e+18, 1e+19, 1e+20, 1e+21], "seebeck_coefficient_microvolt_per_K": {"300 K": [31, 31, 20, -29], "600 K": [41, 40, 28, -49], "900 K": [48, 47, 37, -42]}, "seebeck_coefficient_with_scattering_by_density_of_states_microvolt_per_K": {"300 K": [-10, -11, -20, -4], "600 K": [-8, -9, -13, -9], "900 K": [-1, -1, -4, -8]}, "seebeck_coefficient_by_axis_microvolt_per_K": {"a": {"300 K": [19, 18, 6, -31], "600 K": [20, 19, 6, -55], "900 K": [23, 22, 12, -55]}, "c": {"300 K": [68, 68, 64, 0], "600 K": [107, 107, 104, 9], "900 K": [130, 130, 128, 49]}}, "conductivity_over_relaxation_time_1e18_per_ohm_m_s": {"300 K": [19, 19, 18, 30], "600 K": [24, 24, 23, 30], "900 K": [30, 30, 30, 33]}, "conductivity_over_relaxation_time_by_axis_1e18_per_ohm_m_s": {"a": {"300 K": [21, 21, 20, 41], "600 K": [27, 27, 27, 41], "900 K": [35, 35, 35, 43]}, "c": {"300 K": [15, 14, 13, 7.8], "600 K": [17, 17, 16, 9.0], "900 K": [21, 21, 20, 12]}}, "undoped_seebeck_coefficient_microvolt_per_K": {"300 K": 32, "600 K": 41, "900 K": 48}, "undoped_seebeck_coefficient_with_scattering_by_density_of_states_microvolt_per_K": {"300 K": -10, "600 K": -8, "900 K": -1}, "undoped_seebeck_coefficient_by_axis_microvolt_per_K": {"a": {"300 K": 19, "600 K": 20, "900 K": 23}, "c": {"300 K": 68, "600 K": 107, "900 K": 130}}, "undoped_conductivity_over_relaxation_time_1e18_per_ohm_m_s": {"300 K": 19, "600 K": 24, "900 K": 30}, "undoped_conductivity_over_relaxation_time_by_axis_1e18_per_ohm_m_s": {"a": {"300 K": 21, "600 K": 27, "900 K": 35}, "c": {"300 K": 15, "600 K": 17, "900 K": 21}}, "undoped_carriers_of_each_sign_per_cm3": {"300 K": 2.1e+20, "600 K": 3e+20, "900 K": 4.3e+20}, "fermi_level_above_the_conduction_band_bottom_eV": {"300 K": [0.17, 0.17, 0.18, 0.35], "600 K": [0.18, 0.18, 0.19, 0.34], "900 K": [0.19, 0.19, 0.2, 0.33]}, "conductivity_mass_in_electron_masses": {"300 K": [0.57, 0.57, 0.59, 0.94], "600 K": [0.68, 0.68, 0.7, 0.98], "900 K": [0.83, 0.83, 0.85, 1.1]}, "seebeck_mass_in_electron_masses": {"300 K": [0.73, 0.73, 0.75, 0.97], "600 K": [0.83, 0.83, 0.85, 1.1], "900 K": [0.94, 0.94, 0.95, 1.1]}, "highest_power_factor_over_relaxation_time_1e10_W_per_m_K2_s": {"300 K": 2.6, "600 K": 7.2, "900 K": 5.7}, "doping_at_that_power_factor_per_cm3": {"300 K": 8e+20, "600 K": 1e+21, "900 K": 1e+21}, "seebeck_coefficient_at_that_power_factor_microvolt_per_K": {"300 K": -32, "600 K": -49, "900 K": -42}, "overlap_of_these_bands_eV": 0.22}, "structure": {"cell": {"a": 5.371, "c": 10.741}, "sites": [["Cu", "2a", 0, 0, 0], ["Cu", "4d", 0, 0.5, 0.25], ["Sb", "2b", 0, 0, 0.5], ["S", "8i", 0.238, 0.238, 0.1317]], "relaxed_in": "r²SCAN", "starting_structure": "a measured one from the Crystallography Open Database"}, "ground_state": {"method": "r²SCAN", "program": "dft", "energy_above_hull_meV_per_atom": 15, "magnetic_order": "none"}, "notes_on_the_results": {"notes": ["The undoped crystal's own electrons and holes change the coefficient by 10 μV/K or more up to 10²⁰ per cm³ at 300 K, up to 10²¹ at 600 K and up to 10²¹ at 900 K, and the second set's often at heavier doping and lower temperature too. Those values, of which some even have their sign reversed, hang on the overlap, and on giving electrons and holes the same relaxation time. r²SCAN can close a real gap. HSE06 gives these bands a gap of 0.43 eV.", "The bands have an overlap of 0.22 eV, against an overlap of 0.22 eV without spin–orbit coupling. A narrow gap or an overlap can change much with the method, and these results with it.", "Within 0.3 eV of their bottom, the conduction bands have minima at the zone-boundary point k = (0.5, 0.5, 0) (2 valleys) and at Γ (one valley, 0.25 eV higher). Here k is in the reciprocal axes of the conventional cell. Valleys with a barrier of under 15 meV between them count as one.", "If the real crystal has a gap, even HSE06 may leave it too narrow or closed, since the structure was relaxed without one, which can move the bonds that set it.", "The undoped values hang on the overlap, and the coefficient above all on the assumption that electrons and holes have the same relaxation time. At 300, 600 and 900 K the two sets disagree even in its sign, so the bands alone don't settle it.", "The highest power factor is sought among the dopings of 10¹⁷ to 10²¹ per cm³ that give the coefficient the carriers' own sign, and leave the Fermi level within 0.5 eV of the overlap. At 600 and 900 K it is still rising at one of those limits. At 300, 600 and 900 K its coefficient is under 100 μV/K in size, so the carriers' own conduction of heat would leave a poor thermoelectric."]}, "run_times": {"this_property": ["r²SCAN+SOC single point with band energies, 4 runs (8 atoms, 392 k-points): from 25 s (bands at 30 k-points) to 2.1 min (bands at 253 k-points) on 16 vCPUs, summing to 5.5 min.", "BoltzTraP2, band interpolation and Boltzmann transport (8 atoms, 12 bands, 610 irreducible k-points): 11 s on 4 vCPUs (AMD EPYC).", "BoltzTraP2, band interpolation and search for valleys (8 atoms, 12 bands, 610 irreducible k-points): 10 s on 4 vCPUs (AMD EPYC).", "Together these used 89 vCPU-minutes."]}}